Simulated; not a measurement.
{"formula": "V2Co4Ni3", "space_group": "C2/m", "property": "electric field gradients and quadrupole couplings", "method": {"name": "r²SCAN", "program": "our DFT code", "known_error": "In our tests on 74 crystals, none a known magnet or with a U, 83 quadrupole couplings lay typically 10% from the measured ones, but small ones can be far off, and in four salts with nearly degenerate d orbitals Fe's Mössbauer splittings were mostly 1.6 to 3 times too large."}, "notes": ["The gradients are for atoms at rest. Vzz is the tensor's principal value of largest size. A coupling is the size of eQVzz/h, for the isotope's tabulated quadrupole moment Q (Stone, IAEA, INDC(NDS)-0833, 2021). A site's number counts its element's sites in the structure's order.", "The gradients are those of the magnetic state, whose order, uneven filling of the orbitals or slight distortion can give a site a gradient or an asymmetry that the structure's symmetry forbids. Where it makes a site's atoms differ, the largest is given. An NQR line leaves out the hyperfine field of that order, which would split it.", "The remaining notes are on the crystal's structure and ground state.", "r²SCAN puts the magnetic metals Cr, Fe and Co too low in energy beside many of their compounds, so one that has been made can seem unstable, most of all where that element is among its competing phases.", "r²SCAN can give a metal moments that are too large, or that the real one lacks, and can choose the wrong order."], "caution": "Some of these results are doubtful; see the notes after them.", "values": {"sites": {"V": {"Vzz_1e21_V_per_m2": 0.38, "asymmetry": 0.88, "Vzz_axis": "at 36° to its shortest bond (to Co)", "isotope": "51V", "quadrupole_coupling_size_MHz": 0.473, "highest_NQR_line_MHz": 0.093}, "Co1": {"Vzz_1e21_V_per_m2": 1.75, "asymmetry": 0.27, "isotope": "59Co", "quadrupole_coupling_size_MHz": 17.8, "highest_NQR_line_MHz": 3.79}, "Co2": {"Vzz_1e21_V_per_m2": -1.3, "asymmetry": 0.15, "isotope": "59Co", "quadrupole_coupling_size_MHz": 13.2, "highest_NQR_line_MHz": 2.82}, "Ni1": {"Vzz_1e21_V_per_m2": -3.98, "asymmetry": 0.21, "isotope": "61Ni", "quadrupole_coupling_size_MHz": 15.6, "highest_NQR_line_MHz": 7.86}, "Ni2": {"Vzz_1e21_V_per_m2": -0.66, "asymmetry": 0.04, "isotope": "61Ni", "quadrupole_coupling_size_MHz": 2.57, "highest_NQR_line_MHz": 1.29}}}, "structure": {"cell": {"a": 7.867, "b": 3.541, "c": 7.502, "beta": 108.11}, "sites": [["V", "4i", 0.3348, 0, 0.7763], ["Co", "4i", 0.0029, 0, 0.6642], ["Co", "4i", 0.3299, 0, 0.1058], ["Ni", "2a", 0, 0, 0], ["Ni", "4i", 0.3323, 0, 0.4436]], "relaxed_in": "r²SCAN", "starting_structure": "a calculated one from the Alexandria database"}, "ground_state": {"method": "r²SCAN", "program": "our DFT code", "energy_above_hull_meV_per_atom": 81, "magnetic_order": "ferrimagnetic"}, "notes_on_the_results": {"notes": ["By Löwdin's projections, V's d orbitals hold 4.00 electrons, and dxy + dx²−y² − (dxz + dyz)/2 − dz² is +0.03, with z along the axis of Vzz. These counts move charge from anions to cations, so they compare only between sites with like neighbours, and to about 0.03 electron. A positive imbalance makes Vzz more positive, but uneven p orbitals, which aren't counted, often outweigh it.", "The gradient at Ni1 and Ni2 is less sure than the known error says. In our repeats of gradients over 0.3 × 10²¹ V/m² that passed our other checks, our DFT code's and VASP's sizes differed by over a quarter at 17 of 48 sites of Ni and 12 of 44 of Ir, against 4% of all others.", "At Co1, Co2, Ni1 and Ni2, a coarser mesh of k-points may change the gradient by up to a quarter, or by 0.04 × 10²¹ V/m² where it is small.", "Where the asymmetry is near 1, Vzz's sign and axis say little."]}, "run_times": {"this_property": ["Our DFT code, r²SCAN single point with electric field gradients, 2 runs (9 atoms, spin-polarised): 4.9 min (1,944 k-points) and 7.4 min (4,608 k-points) on 16 vCPUs (Intel Xeon).", "Our DFT code, r²SCAN single point (9 atoms, 1,152 k-points, spin-polarised): 2.3 min on 16 vCPUs (Intel Xeon).", "Together these used 3.9 vCPU-hours."]}}